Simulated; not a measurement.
{"formula": "MgRhZn2", "space_group": "I4/mmm", "property": "orbital make-up of the electronic states", "method": {"name": "r²SCAN, with Löwdin's projections of the states", "program": "our DFT code", "known_error": "In our tests on 61 crystals, our DFT code and VASP agreed within 0.05 eV on a centre and 1 point on a share nine times in ten, but another choice of orbitals often changes a share by 10 to 60% of itself, and typically moves a centre by 0.1 eV, or by 0.3 for an early metal's d and 0.7 for a metal's p."}, "notes": ["Our DFT code projects the states on free atoms' orbitals, made orthogonal by Löwdin's method, and our own script averages over energy, so counts and shares are approximate.", "A shell's centre is the mean energy of the middle 80% of its filled states, over all its element's atoms, and its marks are the means around their 10% and 90% points. Its count includes its share of the bonds, so a formally empty shell has one too.", "In our tests against measurement (in arXiv:1505.05245 and arXiv:2007.11150), r²SCAN put the d states of Zn and Cd 1.6 to 3.2 eV too high.", "Energies are from the Fermi level, and states are counted down to −12 eV, or −17 for Zn 3d. A shell may have gaps between its marks, so its centre is a mean and needn't be a level. Weight in a distant band can pull a mark far out, and the centre too.", "Densities of states are of both spins, and are converged to about 5%, except beside narrow peaks and in dips. Those at the Fermi level are averaged over about 0.1 eV, so beside a steep edge they take in its tail."], "caution": "Some of these results are doubtful; see the notes after them.", "structure": {"cell": {"a": 3.748, "c": 8.119}, "sites": [["Mg", "2a", 0, 0, 0], ["Rh", "2b", 0, 0, 0.5], ["Zn", "4d", 0, 0.5, 0.25]], "relaxed_in": "r²SCAN", "starting_structure": "a calculated one from the Alexandria database"}, "values": {"filled_shells": {"Rh 4d": {"electrons_per_atom": 8.9, "centre_eV": -2.25, "lower_mark_eV": -4.0, "upper_mark_eV": -1.0}, "Zn 3d": {"electrons_per_atom": 10.0, "centre_eV": -7.39, "lower_mark_eV": -7.8, "upper_mark_eV": -7.0}}, "states_at_the_fermi_level_per_eV_per_atom": 0.35, "mean_states_per_eV_per_atom_in_ranges_from_the_fermi_level": {"−1.5 to 0 eV": 0.48, "−0.3 to 0 eV": 0.36, "0 to 0.3 eV": 0.33, "0 to 1.5 eV": 0.24}, "shares_at_the_fermi_level_percent": {"Rh 4d": 32, "Zn 3d": 1, "the rest": 67}, "states_at_the_fermi_level_per_eV_per_atom_of_its_element": {"Rh 4d": 0.44, "Zn 3d": 0.006}}, "ground_state": {"method": "r²SCAN", "program": "our DFT code", "energy_above_hull_meV_per_atom": 18, "magnetic_order": "none"}, "notes_on_the_results": {"notes": ["Within 1.5 eV of the Fermi level the density of states, per eV and atom and averaged over about 0.1 eV, is highest (0.89) at −0.90 eV. It stays above half of that from −2.78 to −0.73 eV, which reaches beyond those 1.5 eV. Within 1.5 eV of the Fermi level it is lowest (0.19) at the upper end of that range.", "The rest of the states lies in shells that aren't named, such as most elements' outer s, or in no orbital, as between the atoms. At the Fermi level it is so large that the named shells are a poor description. Most metals' empty p shells aren't projected on, so their neighbours' counts and shares take in part of that weight.", "The remaining notes are on the crystal's structure and ground state.", "Learned potentials relaxed some other structures of this formula and put them higher, and DFT didn't calculate them, so one may still be lower."]}, "run_times": {"this_property": ["Our DFT code, r²SCAN single point with density of states (4 atoms, 10×10×10 k-mesh, 19×19×19 k-mesh for the density of states): 27 s on 4 vCPUs (AMD EPYC)."]}}